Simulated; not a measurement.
{"formula": "C13H15NO5", "space_group": "P-1", "property": "Bader charges", "method": {"name": "r²SCAN+rVV10, with Bader's analysis of the density", "program": "our DFT code", "known_error": "In our tests on over 100 crystals, our DFT code's and VASP's mean charges of an element differed by 0.01 e in the median, and by about 0.3 e at most, in perchlorates, where our DFT code's match a calculation with all the electrons."}, "notes": ["Sites are numbered by element in the order of the structure's list, and are given only where an element's atoms differ by 0.05 e or more.", "A Bader charge is not an oxidation state: in a salt it's usually smaller, and in an alloy it also counts how the atoms share the space.", "Our own script averages the atoms' charges, and gives any maximum of the density on a bond between two like atoms of a non-metal or metalloid to those atoms.", "The remaining notes are on the crystal's structure and ground state.", "In a crystal of molecules, the gap in r²SCAN+rVV10 was typically 35 to 45% narrower than by G₀W₀ in our tests."], "structure": {"cell": {"a": 8.363, "b": 8.321, "c": 8.98, "alpha": 107.95, "beta": 103.19, "gamma": 95.63}, "sites": [["C", "2i", 0.0793, 0.2288, 0.4593], ["C", "2i", 0.1552, 0.2343, 0.9172], ["C", "2i", 0.167, 0.1845, 0.2236], ["C", "2i", 0.2147, 0.056, 0.0897], ["C", "2i", 0.2182, 0.0934, 0.9486], ["C", "2i", 0.2208, 0.3808, 0.5507], ["C", "2i", 0.2714, 0.4528, 0.429], ["C", "2i", 0.2658, 0.9091, 0.1108], ["C", "2i", 0.2824, 0.9827, 0.831], ["C", "2i", 0.3284, 0.8014, 0.9935], ["C", "2i", 0.3416, 0.9205, 0.5749], ["C", "2i", 0.3375, 0.8382, 0.8535], ["C", "2i", 0.3803, 0.6191, 0.1492], ["H", "2i", 0.0325, 0.728, 0.5954], ["H", "2i", 0.0605, 0.2397, 0.1753], ["H", "2i", 0.0483, 0.1595, 0.5371], ["H", "2i", 0.1702, 0.5079, 0.3727], ["H", "2i", 0.1807, 0.4779, 0.641], ["H", "2i", 0.2563, 0.7969, 0.5165], ["H", "2i", 0.2509, 0.5928, 0.1529], ["H", "2i", 0.2565, 0.8814, 0.2184], ["H", "2i", 0.3392, 0.9864, 0.4873], ["H", "2i", 0.3262, 0.3387, 0.6157], ["H", "2i", 0.3844, 0.5509, 0.4843], ["H", "2i", 0.3928, 0.7552, 0.7687], ["H", "2i", 0.4358, 0.505, 0.1392], ["H", "2i", 0.4523, 0.7248, 0.2589], ["H", "2i", 0.4676, 0.8999, 0.6219], ["O", "2i", 0.0291, 0.4477, 0.8333], ["O", "2i", 0.1257, 0.1069, 0.3315], ["O", "2i", 0.2853, 0.0304, 0.7009], ["O", "2i", 0.3085, 0.319, 0.3034], ["O", "2i", 0.3878, 0.6607, 1.0077], ["N", "2i", 0.0931, 0.3367, 0.8738]], "relaxed_in": "r²SCAN+rVV10", "starting_structure": "a measured one from the Crystallography Open Database"}, "values": {"mean_charges_e": {"C": 0.38, "H": 0.05, "O": -1.01, "N": -0.68}, "charges_of_unlike_sites_e": {"C1": 0.47, "C2": 0.81, "C3": 1.03, "C4": 0.02, "C5": 0.17, "C6": 0.0, "C7": 0.46, "C8": -0.01, "C9": 0.56, "C10": 0.57, "C11": 0.44, "C12": 0.01, "C13": 0.43, "H1": 0.01, "H2": 0.05, "H3": 0.06, "H4": 0.04, "H5": 0.05, "H6": 0.04, "H7": 0.07, "H8": 0.08, "H9": 0.07, "H10": 0.02, "H11": 0.03, "H12": 0.09, "H13": 0.09, "H14": 0.02, "H15": 0.05, "O1": -0.49, "O2": -1.13, "O3": -1.16, "O4": -1.1, "O5": -1.15}, "mean_basin_volumes_Å3": {"C": 8.4, "H": 6.1, "O": 14.0, "N": 13.8}}, "ground_state": {"method": "r²SCAN+rVV10", "program": "our DFT code", "energy_above_hull_meV_per_atom": 321, "magnetic_order": "none"}, "notes_on_the_results": {"notes": ["The remaining notes are on the crystal's structure and ground state.", "Its volume ends 6% smaller than in the measured structure from which it began. The calculation leaves out thermal and zero-point expansion."]}, "run_times": {"this_property": ["Our DFT code, r²SCAN+rVV10 single point with Bader charges (68 atoms, 96 k-points): 73 s on 16 vCPUs (Intel Xeon)."]}}